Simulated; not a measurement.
{"formula": "CuInTe2", "space_group": "I-42d", "property": "the band gap in LAK, TASK, mTASK or HLE17, semilocal stand-ins for a hybrid", "method": {"name": "a meta-GGA made for gaps, starting from the crystal as relaxed in r²SCAN+rVV10", "program": "VASP 6.6.1", "settings": {"functional": "TASK"}, "run_in": "TASK", "in_general": "Each meta-GGA is self-consistent on the ground state's structure and magnetic order, without spin–orbit coupling. In our tests against measured gaps, mean errors for s–p semiconductors and wide-gap insulators were: TASK +0.1 and −0.5 eV, mTASK +0.4 and +0.5, LAK −0.2 and −2.4, HLE17 −0.3 and −1.7, and r²SCAN −0.6 and −2.5. All were low for oxides with empty d shells, and TASK averaged −0.7 in oxides and fluorides. VASP gives the levels, and our own scripts find the band edges. Any check in GPAW calls Libxc through a wrapper of our own for LAK and HLE17, and makes some of its PAW files afresh."}, "structure": {"cell": {"a": 6.199, "c": 12.415}, "sites": [["Cu", "4a", 0, 0, 0], ["In", "4b", 0, 0, 0.5], ["Te", "8d", 0.2156, 0.25, 0.125]], "relaxed_in": "r²SCAN+rVV10", "starting_structure": "a measured one from the Crystallography Open Database"}, "values": {"band_gap_in_TASK_in_eV": 0.87, "excess_of_the_least_direct_gap_over_the_band_gap_in_TASK_in_eV": 0}, "notes_on_the_results": {"notes": ["Band gap in TASK, by VASP, on the structure that r²SCAN+rVV10 gave: 0.87 eV, direct, at Γ.", "Band gap in r²SCAN+rVV10 itself, by our DFT code in the ground state: 0.46 eV, direct, at Γ."]}, "run_times": {"this_calculation": ["VASP, TASK ground state and band-edge search (8 atoms, 75 k-points): 4.6 min on 16 vCPUs (AMD EPYC)."]}}